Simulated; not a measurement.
{"formula": "CaCoSi2O6", "space_group": "C2/c", "property": "electronic permittivity and Born charges", "method": {"name": "HSE06 perturbation theory, with the ions held, on the structure from r²SCAN+U (U = 2.3 eV on Co), in its magnetic order", "program": "dft", "known_error": "In our tests of HSE06 on 15 magnetic insulators, beside four in which it gave no value or didn't finish, the electronic permittivity was typically 6% from the measured one, and no crystal's mean error was much over 10%, except in two compounds of Eu, whose values were 20 and 51% too high."}, "notes": ["The indices and the reflectance, at normal incidence, hold well below the gap and above the vibrations, and the polarisability is by Clausius and Mossotti's relation. A single permittivity is a mean over directions, and the single index and the reflectance follow from the mean electronic permittivity. The principal indices are listed lowest first, and the birefringence is their spread.", "Tensors have x along a and y in the plane of a and b, and a Born tensor is that of the atom at its site's listed position, with a row for each direction of the field. An element's sites are numbered in the structure's order.", "The structure's stability wasn't tested in HSE06.", "The remaining notes are on the crystal's structure and ground state.", "In our tests on oxides, the gap in r²SCAN with a U missed measured ones by 0.5 eV on average, and was about as often too wide as too narrow.", "r²SCAN+U can choose the wrong magnetic order, or give one to a crystal that really has none."], "structure": {"cell": {"a": 9.813, "b": 8.951, "c": 5.262, "beta": 105.63}, "sites": [["Ca", "4e", 0, 0.2017, 0.25], ["Co", "4e", 0, 0.5928, 0.25], ["Si", "8f", 0.2129, 0.0927, 0.768], ["O", "8f", 0.1173, 0.4107, 0.1469], ["O", "8f", 0.1388, 0.249, 0.6766], ["O", "8f", 0.1497, 0.0186, 0.004]], "relaxed_in": "r²SCAN+U (U = 2.3 eV on Co)", "starting_structure": "a measured one from the Crystallography Open Database"}, "values": {"electronic_permittivity": 3.01, "refractive_index": 1.73, "principal_refractive_indices": [1.718, 1.734, 1.751], "birefringence": 0.033, "reflectance_below_the_gap": 0.072, "electronic_polarisability_Å3_per_formula_unit": 10.6, "electronic_permittivity_tensor": [[2.99, 0, 0.05], [0, 3.01, 0], [0.05, 0, 3.03]], "born_charges_e": [{"site": "Ca", "mean": 2.45, "tensor": [[2.34, 0, 0.11], [0, 2.43, 0], [0.12, 0, 2.59]]}, {"site": "Co", "mean": 2.23, "tensor": [[2.33, 0, 0.1], [0, 2.3, 0], [0.05, 0, 2.06]]}, {"site": "Si", "mean": 3.29, "tensor": [[3.24, -0.29, 0.05], [-0.01, 3.19, -0.17], [0.09, -0.07, 3.43]]}, {"site": "O1", "mean": -1.85, "tensor": [[-2.25, 0.14, -0.24], [0.06, -1.6, -0.07], [-0.27, -0.02, -1.7]]}, {"site": "O2", "mean": -1.86, "tensor": [[-1.74, 0.57, -0.18], [0.51, -2.13, 0.15], [-0.15, 0.03, -1.71]]}, {"site": "O3", "mean": -1.92, "tensor": [[-1.59, -0.21, 0.26], [-0.17, -1.83, 0.6], [0.24, 0.66, -2.35]]}]}, "ground_state": {"method": "r²SCAN+U", "program": "dft", "energy_above_hull_meV_per_atom": 0, "magnetic_order": "antiferromagnetic"}, "run_times": {"this_property": ["HSE06 single point (40 atoms, 6 k-points, spin-polarised): 4.1 min on 16 vCPUs (AMD EPYC).", "HSE06 DFPT permittivity and Born charges with their ground state (40 atoms, 6 k-points, spin-polarised): 16 min on 32 vCPUs (AMD EPYC).", "Together these used 9.6 vCPU-hours."]}}